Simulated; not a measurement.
{"formula": "C6H8AgBrN2", "space_group": "P2_1/c", "property": "effective masses", "method": {"name": "r²SCAN+rVV10 without spin–orbit coupling or phonons, as the bare bands' conductivity masses, averaged over each edge's carriers at 300 K", "program": "The DFT code and BoltzTraP2 26.3.1"}, "notes": ["The layers lie in the bc plane.", "A carrier's mass is the harmonic mean over directions.", "The distance to the next band is the least at one k-point, among the states within 0.1 eV of the edge.", "A density-of-states mass gives the effective density of states at 300 K, and can lie under the conductivity mass where a band isn't parabolic.", "Coordinates of k are in the reciprocal axes of the conventional cell.", "The remaining notes are on the crystal's structure and ground state.", "r²SCAN+rVV10 puts Cu's and Ag's filled d levels too high, so such a compound's gap is typically 0.6 to 1.1 eV too narrow, and can close."], "caution": "Some of these results are doubtful; see the notes after them.", "values": {"electron_mass_mₑ": 4.9, "electron_masses_by_direction_mₑ": {"at 5° from [10−1]": 3.7, "along b": 4.0, "at 23° from the normal to the bc plane": 9.9}, "electron_mass_within_layers_mₑ": 4.1, "electron_density_of_states_mass_mₑ": 3.8, "effective_density_of_conduction_states_at_300_K_per_cm3": 1.8e+20, "conduction_bottom_at": "zone-boundary point k = (0.5, 0, 0)", "distance_to_the_next_conduction_band_eV": 0.0, "hole_mass_mₑ": 7.6, "hole_masses_by_direction_mₑ": {"along b": 4.0, "at 13° from the normal to the ab plane": 11, "at 13° from a": 19}, "hole_mass_within_layers_mₑ": 5.9, "hole_density_of_states_mass_mₑ": 6.1, "effective_density_of_valence_states_at_300_K_per_cm3": 3.8e+20, "valence_top_at": "zone-boundary point k = (0.5, 0, 0)", "distance_to_the_next_valence_band_eV": 0.0}, "structure": {"cell": {"a": 6.285, "b": 7.149, "c": 17.444, "beta": 100.72}, "sites": [["Ag", "4e", 0.1026, 0.0498, 0.0832], ["C", "4e", 0.0104, 0.4956, 0.2487], ["C", "4e", 0.1252, 0.04, 0.6898], ["C", "4e", 0.2959, 0.0925, 0.8436], ["C", "4e", 0.3386, 0.1033, 0.7095], ["C", "4e", 0.4235, 0.1296, 0.7885], ["C", "4e", 0.4735, 0.1378, 0.6485], ["N", "4e", 0.092, 0.0301, 0.8246], ["N", "4e", 0.3479, 0.2185, 0.5767], ["H", "4e", 0.0486, 0.4835, 0.1296], ["H", "4e", 0.154, 0.0485, 0.2649], ["H", "4e", 0.2566, 0.1151, 0.5463], ["H", "4e", 0.3601, 0.1121, 0.9053], ["H", "4e", 0.3939, 0.7328, 0.8286], ["H", "4e", 0.4123, 0.6801, 0.692], ["H", "4e", 0.4531, -0.0042, 0.3644], ["H", "4e", 0.4565, 0.2557, 0.5425], ["Br", "4e", 0.2208, 0.765, 0.516]], "relaxed_in": "r²SCAN+rVV10", "starting_structure": "a measured one from the Crystallography Open Database"}, "ground_state": {"method": "r²SCAN+rVV10", "program": "dft", "energy_above_hull_meV_per_atom": 191, "magnetic_order": "none"}, "notes_on_the_results": {"notes": ["The remaining notes are on the crystal's structure and ground state.", "Its volume ends 6% smaller than in the measured structure from which it began. The calculation leaves out thermal and zero-point expansion."], "on_the_method": {"known_error": "We have no test on bands as narrow as its electrons' and holes', whose masses depend strongly on the functional, and whose real carriers often hop as small polarons."}}, "run_times": {"this_property": ["r²SCAN+rVV10 single point with band energies, 5 runs (72 atoms, 12 k-points): from 21 s (bands at 26 k-points) to 1.9 min (bands at 320 k-points) on 16 vCPUs (AMD EPYC), summing to 5.3 min.", "BoltzTraP2, band interpolation and Boltzmann transport (72 atoms, 11 bands, 172 irreducible k-points): 3 s on 4 vCPUs (AMD EPYC).", "Together these used 84 vCPU-minutes."]}}